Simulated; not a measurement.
{"formula": "TaCuSi2", "space_group": "P4/nmm", "property": "optical response and colour of a metal", "method": {"name": "r²SCAN", "program": "dft", "known_error": "In our tests on 21 metals, its reflectance near 633 nm missed the measured one by 4 percentage points in the median, but by 19 to 28 in copper, TiN and AuAl₂, and in an earlier test by 38 in VN."}, "notes": ["The spectrum is that of independent particles, without local fields or spin–orbit coupling. The free electrons' damping isn't calculated, but taken as 0.1 eV. The transitions between bands are smeared by 0.1 eV, and their lifetimes, which would smooth peaks and dips, are left out.", "A reflectance is a flat surface's at normal incidence, and the colour is that of its mirror reflection in daylight. They and ε are means over polarisations. The film is free-standing and has that mean ε, and the sunlight is AM1.5G. The sphere is far smaller than the wavelength, and a value for a range is a mean over photon energy.", "r²SCAN puts the filled d bands of Cu too high, so any transitions from them begin too low, in a true metal by some tenths of an eV.", "The lowest plasmon is taken as the first energy at which ε₁ rises through zero with an ε₂ under 2, or under 5 if that zero is sharp. The strongest peak of energy loss can lie far higher. Over 8 eV ε₁ often grazes zero, so the plasmon can be many eV wide, and another zero could have counted. Its energy hasn't been tested against measurement."], "structure": {"origin_choice": 2, "cell": {"a": 3.57, "c": 8.708}, "sites": [["Ta", "2c", 0.25, 0.25, 0.274], ["Cu", "2a", 0.75, 0.25, 0], ["Si", "2b", 0.75, 0.25, 0.5], ["Si", "2c", 0.25, 0.25, 0.8162]], "relaxed_in": "r²SCAN", "starting_structure": "a calculated one from the Alexandria database"}, "values": {"unscreened_plasma_energy_of_free_electrons_eV": 2.36, "polarisation_of_plasmon_and_onset": "none, as they are those of the mean ε", "lowest_plasmon_eV": 20.15, "interband_onset_eV": null, "reflectance_percent": {"450 nm": 52, "550 nm": 54, "633 nm": 56, "650 nm": 55}, "permittivity_at_633_nm": {"ε1": 17, "ε2": 30}, "interband_ε2": {"0.5 eV": 17, "0.75 eV": 22, "1 eV": 33, "1.25 eV": 20, "1.5 eV": 18, "2 eV": 29, "3 eV": 19, "5 eV": 15}, "colour_CIELAB": {"L*": 79, "a*": 0, "b*": 2, "C*": 2}, "sunlight_absorbed_by_an_opaque_piece_percent": 48, "daylight_through_a_10_nm_film_percent": 16, "width_of_hyperbolic_range_eV": 0.0, "absorption_of_a_small_sphere_in_water_um2_per_um3": {"400 to 700 nm": 8.9, "700 to 1350 nm": 3.1}, "mean_interband_ε2_from_800_to_2500_nm": 22}, "ground_state": {"method": "r²SCAN", "program": "dft", "energy_above_hull_meV_per_atom": 0, "magnetic_order": "none"}, "notes_on_the_results": {"notes": ["The mean ε₁ first rises through zero at 0.39 eV, but with an ε₂ of 30 that is too damped to count as a plasmon. The lowest zero that is sharp, or has little loss, is the plasmon at 20.15 eV.", "Up to 8 eV, the mean ε₂ of the transitions between bands has local peaks of 33 at 1.0 eV and 29 at 2.0 eV. It is already over 1 at 0.3 eV, the lowest energy that is looked at, so no onset is given. A clear window, in which it stays under 1 just above the plasmon, is looked for only where the plasmon lies under 5 eV.", "The absorption of a small sphere of it in water has no strong, clear peak between 0.5 and 5 eV, but rises to 32 μm² per μm³ by 5 eV. The sphere's plasmon needs ε₁ near −3.5 and a small ε₂.", "From 4.69 eV to 5.31 eV, ε₁ is negative for one polarisation and positive for another, and that is the widest of several such stretches. But to count as hyperbolic it has to be larger in size than ε₂ in both, and no such range is 0.05 eV wide. Within that stretch it comes nearest at 5.19 eV, where ε is 0.89 + 16i across c and −0.69 + 13i along c."]}, "run_times": {"this_property": ["r²SCAN single point with independent-particle optics (8 atoms, 576 k-points, 86 bands, k·p interpolation between the k-points): 48 s on 4 vCPUs (AMD EPYC)."]}}